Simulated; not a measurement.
{"formula": "Y3Ag4Ge2Si2", "space_group": "Immm", "property": "relaxed structure and formation energy", "method": {"name": "r²SCAN", "program": "dft", "known_error": "On alloys and other crystals with few anions or none in our tests, it missed measured formation enthalpies by 0.05 eV per atom and volumes by 1.5% on average. Its competing phases and elements may have used any of our builds. Put on one zero, their energies agreed within 0.13 meV per atom in nine of ten, but about one magnetic run in fifty ended in another state."}, "notes": ["A learned potential took the relaxation's first steps, and DFT finished it. No distortion of lower symmetry was looked for, except any that an order of spins or orbitals brings, so the crystal may be unstable against one.", "The hull is built from a list of measured and predicted phases of these elements, in the same method. Most of those were relaxed by a learned potential and then loosely by DFT, which in a few left the potential's cell as it was.", "In our tests the cohesive energies of 22 transition metals missed by 0.4 eV per atom on average, and a compound carries its elements' errors in proportion.", "The states at the Fermi level are averaged over about 0.1 eV.", "A label such as Y1 counts that element's sites, in the structure's order.", "The formation energy is relative to hcp Y (ferromagnetic in r²SCAN, unlike the real metal; the moments lower that metal by about 40 meV per Y atom), fcc Ag, diamond Ge and diamond Si.", "Our list of phases has no other structure of this formula, so none was compared."], "values": {"formation_energy_eV_per_atom": -0.56, "energy_above_hull_meV_per_atom": 23, "cohesive_energy_eV_per_atom": 4.28, "band_gap_eV": 0.0, "states_at_fermi_level_per_eV_per_atom": 0.2, "unenhanced_sommerfeld_coefficient_mJ_per_K2_per_mol_of_atoms": 0.47, "density_g_per_cm3": 6.93, "volume_Å3_per_atom": 19.59, "magnetic_order": "none", "dimensions_of_bonding": 3, "is_polar": false, "nearest_neighbours_Å": {"Ge–Ge": 2.6, "Ag–Si": 2.62, "Y–Ge": 3.08}, "neighbours": {"Y1": "4 Ge at 3.08 Å, 2 Si at 3.10 Å and 8 Ag at 3.56 Å", "Y2": "4 Ge at 3.09 Å, 6 Ag (4 at 3.09 and 2 at 3.19 Å), 2 Si at 3.11 Å and 1 Y at 3.62 Å", "Ag": "3 Si (2 at 2.62 and 1 at 2.65 Å), 1 Ge at 2.63 Å, 3 Ag (1 at 2.77 and 2 at 3.15 Å) and 5 Y (2 at 3.09, 1 at 3.19 and 2 at 3.56 Å)", "Ge": "1 Ge at 2.60 Å, 2 Ag at 2.63 Å and 6 Y (2 at 3.08 and 4 at 3.09 Å)", "Si": "6 Ag (4 at 2.62 and 2 at 2.65 Å) and 3 Y (1 at 3.10 and 2 at 3.11 Å)"}, "lowest_mixture_of_other_formulas": [{"formula": "YAgGe", "space_group": "P-62m", "share_of_atoms": 0.545, "formation_energy_eV_per_atom": -0.72, "structure_is_from": "the Materials Project"}, {"formula": "YAg2Si2", "space_group": "I4/mmm", "share_of_atoms": 0.455, "formation_energy_eV_per_atom": -0.419, "structure_is_by_analogy": true}], "energy_above_that_mixture_meV_per_atom": 23}, "structure": {"cell": {"a": 4.274, "b": 7.036, "c": 14.333}, "sites": [["Y", "2a", 0, 0, 0], ["Y", "4j", 0.5, 0, 0.3738], ["Ag", "8l", 0, 0.3029, 0.3263], ["Ge", "4h", 0, 0.1845, 0.5], ["Si", "4i", 0, 0, 0.2162]], "relaxed_in": "r²SCAN", "before_relaxation": {"source": "a calculated one from the Open Quantum Materials Database", "space_group": "Immm", "cell": {"a": 4.302, "b": 7.083, "c": 14.436}, "sites": [["Y", "2a", 0, 0, 0], ["Y", "4j", 0.5, 0, 0.3743], ["Ag", "8l", 0, 0.3026, 0.3269], ["Ge", "4h", 0, 0.1851, 0.5], ["Si", "4i", 0, 0, 0.2165]]}}, "notes_on_the_results": {"notes": ["No lower state came from starting with parallel spins."]}, "run_times": {"relaxation_and_ground_state": ["The learned potential PET-MAD, first guess at the structure, which DFT may not use (11 atoms): 8 s on 4 vCPUs (AMD EPYC).", "r²SCAN single point, 5 runs (11 atoms): from 11 s (160 k-points, light settings) to 22 s (432 k-points) on 4 vCPUs (AMD EPYC), summing to 80 s.", "r²SCAN relaxation, 2 runs (11 atoms): 12 s (192 k-points, 5 steps) and 13 s (432 k-points, 4 steps) on 16 vCPUs (AMD EPYC).", "r²SCAN single point with band energies (11 atoms, 192 k-points, bands at 171 k-points): 14 s on 16 vCPUs (AMD EPYC).", "Together these used 16 vCPU-minutes."]}}